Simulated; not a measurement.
{"formula": "Y3Pd4Ge4", "space_group": "Immm", "property": "optical response and colour of a metal", "method": {"name": "r²SCAN", "program": "dft", "known_error": "In our tests on 21 metals, its reflectance near 633 nm missed the measured one by 4 percentage points in the median, but by 19 to 28 in copper, TiN and AuAl₂, and in an earlier test by 38 in VN."}, "notes": ["The spectrum is that of independent particles, without local fields or spin–orbit coupling. The free electrons' damping isn't calculated, but taken as 0.1 eV. The transitions between bands are smeared by 0.1 eV, and their lifetimes, which would smooth peaks and dips, are left out.", "A reflectance is a flat surface's at normal incidence, and the colour is that of its mirror reflection in daylight. They and ε are means over polarisations. The film is free-standing and has that mean ε, and the sunlight is AM1.5G. The sphere is far smaller than the wavelength, and a value for a range is a mean over photon energy. The dip is the lowest clear local minimum from 390 to 750 nm, and its place is only rough.", "The lowest plasmon is taken as the first energy at which ε₁ rises through zero with an ε₂ under 2, or under 5 if that zero is sharp. The strongest peak of energy loss can lie far higher. Over 8 eV ε₁ often grazes zero, so the plasmon can be many eV wide, and another zero could have counted. Its energy hasn't been tested against measurement."], "values": {"unscreened_plasma_energy_of_free_electrons_eV": 4.04, "least_unscreened_plasma_energy_over_polarisations_eV": 3.79, "polarisation_of_plasmon_and_onset": "along a", "lowest_plasmon_eV": 14.88, "interband_onset_eV": null, "reflectance_percent": {"450 nm": 34, "550 nm": 44, "633 nm": 48, "650 nm": 49}, "permittivity_at_633_nm": {"ε1": -2.4, "ε2": 9.7}, "dip_in_reflectance": {"wavelength_nm": 480, "reflectance_percent": 33}, "interband_ε2": {"0.5 eV": 63, "0.75 eV": 45, "1 eV": 28, "1.25 eV": 19, "1.5 eV": 13, "2 eV": 9.4, "3 eV": 8.5, "5 eV": 7.8}, "plasmonic_quality_−ε1/ε2_at_633_nm": 0.25, "colour_CIELAB": {"L*": 71, "a*": 4, "b*": 11, "C*": 12}, "sunlight_absorbed_by_an_opaque_piece_percent": 44, "daylight_through_a_10_nm_film_percent": 46, "width_of_hyperbolic_range_eV": 0.0, "absorption_of_a_small_sphere_in_water_um2_per_um3": {"400 to 700 nm": 22, "700 to 1350 nm": 8.0}, "mean_interband_ε2_from_800_to_2500_nm": 31}, "structure": {"cell": {"a": 3.947, "b": 4.287, "c": 25.172}, "sites": [["Y", "2a", 0, 0, 0], ["Y", "4j", 0.5, 0, 0.3543], ["Pd", "4i", 0, 0, 0.2523], ["Pd", "4j", 0.5, 0, 0.0952], ["Ge", "4i", 0, 0, 0.4512], ["Ge", "4j", 0.5, 0, 0.1921]], "relaxed_in": "r²SCAN", "starting_structure": "a calculated one from the Alexandria database"}, "ground_state": {"method": "r²SCAN", "program": "dft", "energy_above_hull_meV_per_atom": 34, "magnetic_order": "none"}, "notes_on_the_results": {"notes": ["The free electrons' plasma energy is 4.04 eV (4.4 along a, 3.9 along b and 3.8 along c). The plasmon is given for light polarised along a, where the crystal conducts best. That polarisation's ε₁ first rises through zero at 1.88 eV, but with an ε₂ of 8.1 that is too damped to count as a plasmon. The lowest zero that is sharp, or has little loss, is the plasmon at 14.88 eV.", "Up to 8 eV, the mean ε₂ of the transitions between bands has a local peak of 11 at 3.7 eV. For light polarised along a, the ε₂ of the transitions between bands is already over 1 at 0.3 eV, the lowest energy that is looked at, so no onset is given. A clear window, in which it stays under 1 just above the plasmon, is looked for only where the plasmon lies under 5 eV.", "At 633 nm, by axis, ε is 0.98 + 8.4i along a, −0.46 + 11i along b and −7.8 + 9.7i along c. Depending on the polarisation, it reflects 37% along a, 45% along b and 63% along c, a contrast of 26 points.", "Between 0.5 and 5 eV, a small sphere of it in water absorbs with its most prominent peak at 2.35 eV, where its cross-section for each volume is 29 μm² per μm³ and ε is −2.2 + 5.4i for the polarisation that absorbs most. By 5 eV that cross-section has risen further, to 55. The sphere's plasmon needs ε₁ near −3.5 and a small ε₂.", "From 6.37 eV to 7.37 eV, ε₁ is negative for one polarisation and positive for another, and that is the widest of several such stretches. But to count as hyperbolic it has to be larger in size than ε₂ in both, and no such range is 0.05 eV wide. Within that stretch it comes nearest at 6.84 eV, where ε is 0.71 + 5.0i along a, −0.64 + 5.6i along b and −0.72 + 5.0i along c.", "The remaining notes are on the crystal's structure and ground state.", "The crystal lies 34 meV per atom above another structure of this formula, one built by analogy with a form of Ho₃Pd₄Ge₄, in space group Immm too but with its atoms arranged differently."]}, "run_times": {"this_property": ["r²SCAN single point with independent-particle optics (11 atoms, 288 k-points, 181 bands, k·p interpolation between the k-points): 4.6 min on 4 vCPUs (Intel Xeon)."]}}